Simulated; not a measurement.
{"formula": "CaMg3", "space_group": "Fm-3m", "property": "relaxed structure and formation energy", "method": {"name": "r²SCAN", "program": "dft", "known_error": "On alloys and other crystals with few anions or none in our tests, it missed measured formation enthalpies by 0.05 eV per atom and volumes by 1.5% on average. Its competing phases and elements may have used any of our builds. Put on one zero, their energies agreed within 0.13 meV per atom in nine of ten, but about one magnetic run in fifty ended in another state."}, "notes": ["A learned potential took the relaxation's first steps, and DFT finished it. No distortion of lower symmetry was looked for, except any that an order of spins or orbitals brings, so the crystal may be unstable against one.", "The hull is built from a list of measured and predicted phases of these elements, in the same method. Most of those were relaxed by a learned potential and then loosely by DFT, which in a few left the potential's cell as it was.", "The states at the Fermi level are averaged over about 0.1 eV.", "A label such as Mg1 counts that element's sites, in the structure's order.", "The formation energy is relative to fcc Ca and hcp Mg.", "The relaxed crystal is itself among the listed phases, one from the Materials Project."], "caution": "Some of these results are doubtful; see the notes after them.", "structure": {"cell": {"a": 7.462}, "sites": [["Ca", "4a", 0, 0, 0], ["Mg", "4b", 0.5, 0.5, 0.5], ["Mg", "8c", 0.25, 0.25, 0.25]], "relaxed_in": "r²SCAN", "before_relaxation": {"source": "a calculated one from the Materials Project", "space_group": "Fm-3m", "cell": {"a": 7.443}, "sites": [["Ca", "4a", 0, 0, 0], ["Mg", "4b", 0.5, 0.5, 0.5], ["Mg", "8c", 0.25, 0.25, 0.25]]}}, "values": {"formation_energy_eV_per_atom": -0.054, "energy_above_hull_meV_per_atom": 44, "cohesive_energy_eV_per_atom": 1.86, "band_gap_eV": 0.0, "states_at_fermi_level_per_eV_per_atom": 0.46, "unenhanced_sommerfeld_coefficient_mJ_per_K2_per_mol_of_atoms": 1.09, "density_g_per_cm3": 1.81, "volume_Å3_per_atom": 25.97, "magnetic_order": "none", "dimensions_of_bonding": 3, "is_polar": false, "nearest_neighbours_Å": {"Ca–Mg": 3.23, "Mg–Mg": 3.23}, "neighbours": {"Ca": "14 Mg (8 at 3.23 and 6 at 3.73 Å)", "Mg1": "8 Mg at 3.23 Å and 6 Ca at 3.73 Å", "Mg2": "4 Mg at 3.23 Å and 4 Ca at 3.23 Å"}, "lowest_mixture_of_other_formulas": [{"formula": "CaMg2", "space_group": "P6_3/mmc", "share_of_atoms": 0.75, "formation_energy_eV_per_atom": -0.131, "structure_is_from": "the Materials Project"}, {"formula": "Mg", "share_of_atoms": 0.25}], "energy_above_that_mixture_meV_per_atom": 44}, "notes_on_the_results": {"notes": ["Learned potentials relaxed some other structures of this formula and put them higher, and DFT didn't calculate them, so one may still be lower. The nearest are in space groups P6_3/mmc and Pm-3m, and are estimated to lie about 10 and 35 meV per atom higher.", "No lower state came from starting with parallel or opposed spins."]}, "run_times": {"relaxation_and_ground_state": ["The learned potential PET-MAD, first guess at the structure, which DFT may not use (4 atoms): 9 s on 4 vCPUs (AMD EPYC).", "r²SCAN single point, 8 runs: from 4 s (4 atoms, 7×7×7 k-mesh, light settings) to 11 s (8 atoms, 256 k-points, spin-polarised, light settings) on 4 vCPUs (AMD EPYC), summing to 50 s.", "r²SCAN relaxation, 2 runs (4 atoms, 4 steps): 6 s (7×7×7 k-mesh) and 12 s (13×13×13 k-mesh) on 4 vCPUs (AMD EPYC).", "r²SCAN single point with band energies (4 atoms, 432 k-points, bands at 83 k-points): 9 s on 4 vCPUs (AMD EPYC).", "Together these used 5.7 vCPU-minutes."]}}